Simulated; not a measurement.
{"formula": "LiC4PN4F2", "space_group": "Pbcm", "property": "orbital make-up of the electronic states", "method": {"name": "r²SCAN, with Löwdin's projections of the states", "program": "our DFT code", "known_error": "In our tests on 61 crystals, our DFT code and VASP agreed within 0.05 eV on a centre and 1 point on a share nine times in ten, but another choice of orbitals often changes a share by 10 to 60% of itself, and typically moves a centre by 0.1 eV, or by 0.3 for an early metal's d and 0.7 for a metal's p."}, "notes": ["Our DFT code projects the states on free atoms' orbitals, made orthogonal by Löwdin's method, and our own script averages over energy, so counts and shares are approximate.", "A shell's centre is the mean energy of the middle 80% of its filled states, over all its element's atoms, and its marks are the means around their 10% and 90% points. Its count includes its share of the bonds, so a formally empty shell has one too.", "What a shell has below the lowest energy that is counted, as in the 2s bands of N, O and F, is left out, so its count can be short.", "Energies are from the valence-band top, and states are counted down to −12 eV. A shell may have gaps between its marks, so its centre is a mean and needn't be a level. Weight in a distant band can pull a mark far out, and the centre too.", "The shares of the highest filled and the lowest empty state are means over any states that are degenerate with them. Those within 0.3 eV can differ, since a flatter band nearby can outweigh that state.", "The rest of the states lies in shells that aren't named, such as most elements' outer s, or in no orbital, as between the atoms. Most metals' empty p shells aren't projected on, so their neighbours' counts and shares take in part of that weight.", "The remaining notes are on the crystal's structure and ground state.", "The gap in r²SCAN is typically 20 to 30% too narrow, by our tests."], "values": {"filled_shells": {"C 2p": {"electrons_per_atom": 2.6, "centre_eV": -1.73, "lower_mark_eV": -8.2, "upper_mark_eV": -0.2}, "P 3p": {"electrons_per_atom": 1.9, "centre_eV": -6.57, "lower_mark_eV": -8.3, "upper_mark_eV": -3.0}, "N 2p": {"electrons_per_atom": 3.5, "centre_eV": -0.93, "lower_mark_eV": -2.6, "upper_mark_eV": -0.1}, "F 2p": {"electrons_per_atom": 5.5, "centre_eV": -2.85, "lower_mark_eV": -6.3, "upper_mark_eV": -0.7}}, "shares_within_0.3_eV_of_the_valence_band_top_percent": {"N 2p": 57, "C 2p": 35, "F 2p": 4, "P 3p": 1, "the rest": 4}, "shares_within_0.3_eV_of_the_conduction_band_bottom_percent": {"N 2p": 45, "C 2p": 39, "F 2p": 2, "the rest": 13}, "shares_of_the_highest_filled_state_percent": {"N 2p": 59, "C 2p": 36, "F 2p": 5, "the rest": 1}, "shares_of_the_lowest_empty_state_percent": {"N 2p": 44, "C 2p": 39, "F 2p": 2, "the rest": 16}}, "structure": {"cell": {"a": 5.774, "b": 17.909, "c": 7.605}, "sites": [["Li", "4d", 0.1227, 0.1466, 0.25], ["C", "4d", 0.3059, 0.9791, 0.25], ["C", "4d", 0.449, 0.2883, 0.25], ["C", "8e", 0.2163, 0.6427, 0.579], ["P", "4d", 0.4288, 0.8839, 0.25], ["N", "4d", 0.2315, 0.0387, 0.25], ["N", "4d", 0.3614, 0.2305, 0.25], ["N", "8e", 0.0893, 0.6549, 0.0341], ["F", "8e", 0.3923, 0.0928, 0.5988]], "relaxed_in": "r²SCAN", "starting_structure": "a calculated one from the Materials Cloud three-dimensional crystals database, as copied in the data set Massive Atomic Diversity"}, "ground_state": {"method": "r²SCAN", "program": "our DFT code", "energy_above_hull_meV_per_atom": 553, "magnetic_order": "none"}, "run_times": {"this_property": ["Our DFT code, r²SCAN single point with density of states (48 atoms, 60 k-points, 320-point k-mesh for the density of states): 2.0 min on 16 vCPUs (Intel Xeon)."]}}